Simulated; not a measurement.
{"material": "K₀.₅Na₀.₅NbO₃/KTaO₃ on KTaO₃(001)", "family": "junctions of perovskite oxides", "design": {"substrate": "KTaO3", "face": "001", "first": "K0.5Na0.5NbO3", "second": "KTaO3"}, "junction": "K₀.₅Na₀.₅NbO₃/KTaO₃ on KTaO₃(001)", "structure": "perovskite", "substrate": "KTaO₃", "face": "(001)", "method": {"program": "dft", "version": "0.2.0 for most permittivities and relaxations of superlattices", "settings": "PAW at 520 eV. Each layer is relaxed in r²SCAN as a strained bulk crystal. Its band edges are those of a dielectric-dependent hybrid, which is PBE0 with its share of exact exchange set once to the inverse of the layer's electronic permittivity in r²SCAN. r²SCAN adds the shifts from a finer k-mesh and from spin–orbit coupling. The potentials at the atoms of an r²SCAN superlattice line up the two layers, whose middles are held while the interfaces relax, and the barriers are the mean of its two interfaces'."}, "check_against_measurements": {"summary": "The barrier for holes was compared with five measured junctions (Schafranek et al., 2011; Treske et al., 2015; Baniecki et al., 2017; Kim et al., 2019; Hoffmann et al., 2026), which are too few for a verdict. Two of the five are photoemission values that their authors think 0.3 and 0.4 eV too small, and two more junctions were left out since laboratories disagree. Its mean error was 0.58 eV in a value, more than the measured values' mean size of 0.34 eV, and 0.43 eV in a change between two junctions, which beats predicting no change (0.73 eV) only through one of the five. Two barriers calculated as 1.1 eV were measured as 0.16 and 0.30 eV, and one calculated as −0.54 eV as 0.15 eV. HSE06, which hadn't been chosen beforehand, did better on the same five, with 0.37 eV in a value and 0.16 eV in a change. The barrier for electrons did worse than predicting no change, with a mean error of 1.2 eV on six junctions, whose values were derived from valence offsets and gaps, or from tunnelling fits that their authors call underestimates (Kim et al., 2017 and 2019; Cho et al., 2021). Alloys and the gaps are unchecked.", "properties": {"barrier for holes": {"bar": "missed, with too few cases, an error in a change of 0.43 eV, against a bar of 0.35 and 0.73 for predicting no change, and an error in a value of 0.58 eV, against a bar of 0.17", "least_change_taken_as_resolved": "0.75 eV"}}, "failed": {"barrier for electrons": "an error in a change of 0.83 eV, against a bar of 0.13 and 0.27 for predicting no change"}}, "warnings": "An alloy is one small ordered cell, the interfaces are undoped, and the atoms don't vibrate. Whether a layer could be grown, or would relax its strain, separate or take another structure, is untested. Each bulk layer keeps a centre of inversion, so a ferroelectric is calculated unpolarised. The superlattice's free planes can polarise. In five junctions with a titanate, barring their moves in the plane changed the r²SCAN line-up by up to 0.05 eV. Relaxed in the DFT code's r²SCAN, eleven alloys' lattice constants lay from 0.1% below to 0.8% above the interpolated ones, so an alloy's strains can be out by that much. Two B cations in equal amounts are in rock-salt order, whose gap may be far from a random alloy's. The layers share an AO plane at one interface and a BO₂ plane at the other, and the barriers are the mean of the two. Those planes leave no charge even where the cations' valences differ, so any electron gas is left out.", "definitions": "The barrier for electrons is the second layer's conduction edge less the first's, and that for holes is the first's valence edge less the second's. Of the four methods, the last is the result, and the only one that the check against measurements speaks of. The substrate only sets the lattice in the plane. Strain is positive under tension, against a lattice that in an alloy is interpolated linearly between calculated ones.", "barriers_from_the_first_layer_into_the_second_eV": {"r²SCAN": {"electrons": 0.566, "holes": 0.075}, "HSE06": {"electrons": 0.628, "holes": 0.084}, "dielectric-dependent hybrid": {"electrons": 0.686, "holes": 0.231}, "that hybrid with spin–orbit coupling": {"electrons": 0.577, "holes": 0.236}}, "calculated_alignment": "straddling (type I)", "layers": [{"material": "K₀.₅Na₀.₅NbO₃", "is_an_ordered_model_of_an_alloy": true, "strains_along_the_cell_vectors_in_the_plane_percent": [1.27, 1.27], "principal_strains_in_the_plane_percent": [1.27, 1.27], "strain_along_the_growth_percent": 0.64, "mean_bonds_A": {"Nb–O": 1.991}, "mean_B_O_B_angles_degrees": {"in the plane": 179.0, "across the plane": 179.9}, "electronic_permittivity_r2scan": 5.61, "share_of_exact_exchange": 0.178, "orbitals_of_the_edges_r2scan": {"valence": {"O 2p": 1.0}, "conduction": {"Nb 4d": 0.999}}, "gap_eV": {"r²SCAN": 1.984, "HSE06": 2.867, "dielectric-dependent hybrid": 3.005, "that hybrid with spin–orbit coupling": 2.963}, "structure_before_relaxing_A": {"symbols": ["O", "O", "O", "O", "O", "O", "O", "O", "O", "O", "O", "O", "Nb", "Nb", "Nb", "Nb", "K", "Na", "K", "Na"], "cell": [[5.643, 0.0, 0.0], [0.0, 5.643, 0.0], [0.0, 0.0, 7.820362]], "positions": [[1.269675, 1.551825, -0.195509], [4.091175, 1.269675, 0.195509], [1.551825, 4.373325, -0.195509], [4.373325, 4.091175, 0.195509], [0.28215, 0.0, 1.95509], [2.53935, 2.8215, 1.95509], [1.269675, 1.551825, 4.10569], [4.091175, 1.269675, 3.714672], [1.551825, 4.373325, 4.10569], [4.373325, 4.091175, 3.714672], [-0.28215, 0.0, 5.865271], [3.10365, 2.8215, 5.865271], [0.0, 0.0, 0.0], [2.8215, 2.8215, 0.0], [0.0, 0.0, 3.910181], [2.8215, 2.8215, 3.910181], [2.8215, 0.0, 1.95509], [0.0, 2.8215, 1.95509], [2.8215, 0.0, 5.865271], [0.0, 2.8215, 5.865271]]}, "structure_after_relaxing_A": {"symbols": ["O", "O", "O", "O", "O", "O", "O", "O", "O", "O", "O", "O", "Nb", "Nb", "Nb", "Nb", "K", "Na", "K", "Na"], "cell": [[5.643, 0.0, 0.0], [0.0, 5.643, 0.0], [0.0, 0.0, 7.93035]], "positions": [[1.398856, 1.422641, 7.928393], [4.244969, 1.423462, 0.000267], [1.398031, 4.219538, 7.930082], [4.244144, 4.220359, 0.001957], [0.001367, 0.001319, 1.982587], [2.819584, 2.820453, 1.982587], [1.398856, 1.422641, 3.967132], [4.244969, 1.423462, 3.964908], [1.398031, 4.219538, 3.965442], [4.244144, 4.220359, 3.963218], [5.641633, -0.001319, 5.947762], [2.823416, 2.822547, 5.947762], [0.0, 0.0, 0.0], [2.8215, 2.8215, -0.0], [0.0, 0.0, 3.965175], [2.8215, 2.8215, 3.965175], [2.821451, 9e-06, 1.982587], [0.000101, 2.821574, 1.982587], [2.821549, -9e-06, 5.947762], [-0.000101, 2.821426, 5.947762]]}}, {"material": "KTaO₃", "is_an_ordered_model_of_an_alloy": false, "strains_along_the_cell_vectors_in_the_plane_percent": [0.0, 0.0], "principal_strains_in_the_plane_percent": [0.0, 0.0], "strain_along_the_growth_percent": -0.0, "mean_bonds_A": {"Ta–O": 1.995}, "mean_B_O_B_angles_degrees": {"in the plane": 180.0, "across the plane": 180.0}, "electronic_permittivity_r2scan": 4.91, "share_of_exact_exchange": 0.204, "orbitals_of_the_edges_r2scan": {"valence": {"O 2p": 1.0}, "conduction": {"Ta 5d": 1.0}}, "gap_eV": {"r²SCAN": 2.626, "HSE06": 3.579, "dielectric-dependent hybrid": 3.922, "that hybrid with spin–orbit coupling": 3.775}, "structure_before_relaxing_A": {"symbols": ["O", "O", "O", "O", "O", "O", "O", "O", "O", "O", "O", "O", "Ta", "Ta", "Ta", "Ta", "K", "K", "K", "K"], "cell": [[5.643, 0.0, 0.0], [0.0, 5.643, 0.0], [0.0, 0.0, 7.98]], "positions": [[1.269675, 1.551825, -0.19951], [4.091175, 1.269675, 0.19951], [1.551825, 4.373325, -0.19951], [4.373325, 4.091175, 0.19951], [0.282136, 0.0, 1.995], [2.539364, 2.8215, 1.995], [1.269675, 1.551825, 4.18951], [4.091175, 1.269675, 3.79049], [1.551825, 4.373325, 4.18951], [4.373325, 4.091175, 3.79049], [-0.282136, 0.0, 5.985], [3.103636, 2.8215, 5.985], [0.0, 0.0, 0.0], [2.8215, 2.8215, 0.0], [0.0, 0.0, 3.99], [2.8215, 2.8215, 3.99], [2.8215, 0.0, 1.995], [0.0, 2.8215, 1.995], [2.8215, 0.0, 5.985], [0.0, 2.8215, 5.985]]}, "structure_after_relaxing_A": {"symbols": ["O", "O", "O", "O", "O", "O", "O", "O", "O", "O", "O", "O", "Ta", "Ta", "Ta", "Ta", "K", "K", "K", "K"], "cell": [[5.643, 0.0, 0.0], [0.0, 5.643, 0.0], [0.0, 0.0, 7.979833]], "positions": [[1.410542, 1.410984, 7.979311], [4.232042, 1.410516, 0.000522], [1.410958, 4.232484, 7.979311], [4.232458, 4.232016, 0.000522], [0.000791, -5.2e-05, 1.994958], [2.820709, 2.821448, 1.994958], [1.410542, 1.410984, 3.990439], [4.232042, 1.410516, 3.989395], [1.410958, 4.232484, 3.990439], [4.232458, 4.232016, 3.989395], [5.642209, 5.2e-05, 5.984875], [2.822291, 2.821552, 5.984875], [0.0, -0.0, 0.0], [2.8215, 2.8215, 0.0], [0.0, -0.0, 3.989917], [2.8215, 2.8215, 3.989917], [2.821659, -0.000217, 1.994958], [-0.000159, 2.821283, 1.994958], [2.821341, 0.000217, 5.984875], [0.000159, 2.821717, 5.984875]]}}], "superlattice": {"thicknesses_A": {"K₀.₅Na₀.₅NbO₃": 21.8, "KTaO₃": 25.9}, "atoms_held": [1, 3, 6, 8, 11, 14, 17, 20, 23, 26, 29, 31, 34, 36, 39, 42, 45, 48, 51, 53, 56, 59, 63, 66, 70, 73, 76, 79, 82, 85, 89, 92, 95, 98, 102, 105, 108, 111, 115, 118], "structure_before_relaxing_A": {"symbols": ["O", "O", "O", "O", "O", "O", "O", "O", "O", "O", "O", "O", "O", "O", "O", "O", "O", "O", "O", "O", "O", "O", "O", "O", "O", "O", "O", "O", "O", "O", "O", "O", "O", "Nb", "Nb", "Nb", "Nb", "Nb", "Nb", "Nb", "Nb", "Nb", "Nb", "Nb", "K", "K", "K", "Na", "Na", "Na", "K", "K", "Na", "Na", "Na", "O", "O", "O", "O", "O", "O", "O", "O", "O", "O", "O", "O", "O", "O", "O", "O", "O", "O", "O", "O", "O", "O", "O", "O", "O", "O", "O", "O", "O", "O", "O", "O", "O", "O", "O", "O", "O", "O", "O", "Ta", "Ta", "Ta", "Ta", "Ta", "Ta", "Ta", "Ta", "Ta", "Ta", "Ta", "Ta", "Ta", "K", "K", "K", "K", "K", "K", "K", "K", "K", "K", "K", "K", "K"], "cell": [[5.643, 0.0, 0.0], [0.0, 5.643, 0.0], [0.0, 0.0, 47.74292]], "positions": [[1.398856, 1.422641, 47.740963], [1.398856, 1.422641, 7.928393], [1.398856, 1.422641, 15.858743], [4.244969, 1.423462, 7.930617], [4.244969, 1.423462, 15.860967], [1.398031, 4.219538, 47.742652], [1.398031, 4.219538, 7.930082], [1.398031, 4.219538, 15.860432], [4.244144, 4.220359, 7.932307], [4.244144, 4.220359, 15.862657], [0.001367, 0.001319, 1.982587], [0.001367, 0.001319, 9.912937], [0.001367, 0.001319, 17.843287], [2.819584, 2.820453, 1.982587], [2.819584, 2.820453, 9.912937], [2.819584, 2.820453, 17.843287], [1.398856, 1.422641, 3.967132], [1.398856, 1.422641, 11.897482], [1.398856, 1.422641, 19.827832], [4.244969, 1.423462, 3.964908], [4.244969, 1.423462, 11.895258], [4.244969, 1.423462, 19.825608], [1.398031, 4.219538, 3.965442], [1.398031, 4.219538, 11.895792], [1.398031, 4.219538, 19.826142], [4.244144, 4.220359, 3.963218], [4.244144, 4.220359, 11.893568], [4.244144, 4.220359, 19.823918], [5.641633, 5.641681, 5.947762], [5.641633, 5.641681, 13.878112], [2.823416, 2.822547, 5.947762], [2.823416, 2.822547, 13.878112], [2.823416, 2.822547, 21.808462], [-0.0, -0.0, 0.0], [-0.0, -0.0, 7.93035], [-0.0, -0.0, 15.8607], [2.8215, 2.8215, 7.93035], [2.8215, 2.8215, 15.8607], [-0.0, -0.0, 3.965175], [-0.0, -0.0, 11.895525], [-0.0, -0.0, 19.825875], [2.8215, 2.8215, 3.965175], [2.8215, 2.8215, 11.895525], [2.8215, 2.8215, 19.825875], [2.821451, 9e-06, 1.982587], [2.821451, 9e-06, 9.912937], [2.821451, 9e-06, 17.843287], [0.000101, 2.821574, 1.982587], [0.000101, 2.821574, 9.912937], [0.000101, 2.821574, 17.843287], [2.821549, 5.642991, 5.947762], [2.821549, 5.642991, 13.878112], [5.642899, 2.821426, 5.947762], [5.642899, 2.821426, 13.878112], [5.642899, 2.821426, 21.808462], [1.410542, 1.410984, 23.802899], [1.410542, 1.410984, 31.782732], [1.410542, 1.410984, 39.762565], [4.232042, 1.410516, 23.803943], [4.232042, 1.410516, 31.783776], [4.232042, 1.410516, 39.763609], [4.232042, 1.410516, 0.000522], [1.410958, 4.232484, 23.802899], [1.410958, 4.232484, 31.782732], [1.410958, 4.232484, 39.762565], [4.232458, 4.232016, 23.803943], [4.232458, 4.232016, 31.783776], [4.232458, 4.232016, 39.763609], [4.232458, 4.232016, 0.000522], [0.000791, 5.642948, 25.798379], [0.000791, 5.642948, 33.778212], [0.000791, 5.642948, 41.758045], [2.820709, 2.821448, 25.798379], [2.820709, 2.821448, 33.778212], [2.820709, 2.821448, 41.758045], [1.410542, 1.410984, 27.79386], [1.410542, 1.410984, 35.773693], [1.410542, 1.410984, 43.753526], [4.232042, 1.410516, 27.792816], [4.232042, 1.410516, 35.772649], [4.232042, 1.410516, 43.752482], [1.410958, 4.232484, 27.79386], [1.410958, 4.232484, 35.773693], [1.410958, 4.232484, 43.753526], [4.232458, 4.232016, 27.792816], [4.232458, 4.232016, 35.772649], [4.232458, 4.232016, 43.752482], [5.642209, 5.2e-05, 21.808463], [5.642209, 5.2e-05, 29.788296], [5.642209, 5.2e-05, 37.768129], [5.642209, 5.2e-05, 45.747962], [2.822291, 2.821552, 29.788296], [2.822291, 2.821552, 37.768129], [2.822291, 2.821552, 45.747962], [-0.0, -0.0, 23.803421], [-0.0, -0.0, 31.783254], [-0.0, -0.0, 39.763087], [2.8215, 2.8215, 23.803421], [2.8215, 2.8215, 31.783254], [2.8215, 2.8215, 39.763087], [2.8215, 2.8215, -0.0], [-0.0, -0.0, 27.793338], [-0.0, -0.0, 35.773171], [-0.0, -0.0, 43.753004], [2.8215, 2.8215, 27.793338], [2.8215, 2.8215, 35.773171], [2.8215, 2.8215, 43.753004], [2.821659, 5.642783, 25.798379], [2.821659, 5.642783, 33.778212], [2.821659, 5.642783, 41.758045], [5.642841, 2.821283, 25.798379], [5.642841, 2.821283, 33.778212], [5.642841, 2.821283, 41.758045], [2.821341, 0.000217, 21.808463], [2.821341, 0.000217, 29.788296], [2.821341, 0.000217, 37.768129], [2.821341, 0.000217, 45.747962], [0.000159, 2.821717, 29.788296], [0.000159, 2.821717, 37.768129], [0.000159, 2.821717, 45.747962]]}, "structure_after_relaxing_A": {"symbols": ["O", "O", "O", "O", "O", "O", "O", "O", "O", "O", "O", "O", "O", "O", "O", "O", "O", "O", "O", "O", "O", "O", "O", "O", "O", "O", "O", "O", "O", "O", "O", "O", "O", "Nb", "Nb", "Nb", "Nb", "Nb", "Nb", "Nb", "Nb", "Nb", "Nb", "Nb", "K", "K", "K", "Na", "Na", "Na", "K", "K", "Na", "Na", "Na", "O", "O", "O", "O", "O", "O", "O", "O", "O", "O", "O", "O", "O", "O", "O", "O", "O", "O", "O", "O", "O", "O", "O", "O", "O", "O", "O", "O", "O", "O", "O", "O", "O", "O", "O", "O", "O", "O", "O", "Ta", "Ta", "Ta", "Ta", "Ta", "Ta", "Ta", "Ta", "Ta", "Ta", "Ta", "Ta", "Ta", "K", "K", "K", "K", "K", "K", "K", "K", "K", "K", "K", "K", "K"], "cell": [[5.643, 0.0, 0.0], [0.0, 5.643, 0.0], [0.0, 0.0, 47.74292]], "positions": [[1.406965, 1.417442, 47.756472], [1.398856, 1.422641, 7.928393], [1.398412, 1.423156, 15.861315], [4.244969, 1.423462, 7.930617], [4.244392, 1.422785, 15.863033], [1.406822, 4.224857, 47.7569], [1.398031, 4.219538, 7.930082], [1.398747, 4.22014, 15.862504], [4.244144, 4.220359, 7.932307], [4.244762, 4.219803, 15.864146], [0.000863, 0.000382, 1.98404], [0.001367, 0.001319, 9.912937], [0.000882, 0.00075, 17.846938], [2.820887, 2.820866, 1.982238], [2.819584, 2.820453, 9.912937], [2.820568, 2.82118, 17.846941], [1.397891, 1.423702, 3.96789], [1.398856, 1.422641, 11.897482], [1.397942, 1.42418, 19.829316], [4.24508, 1.423343, 3.966747], [4.244969, 1.423462, 11.895258], [4.245391, 1.424038, 19.828109], [1.398174, 4.219329, 3.966991], [1.398031, 4.219538, 11.895792], [1.398126, 4.21977, 19.828793], [4.245337, 4.219143, 3.965785], [4.244144, 4.220359, 11.893568], [4.245575, 4.219554, 19.827778], [5.641966, 5.64189, 5.948074], [5.641633, 5.641681, 13.878112], [2.822984, 2.822257, 5.947129], [2.823416, 2.822547, 13.878112], [2.822534, 2.822255, 21.814544], [0.002331, -0.000163, 0.002704], [0.0, 0.0, 7.93035], [2.7e-05, -8e-05, 15.86288], [2.8215, 2.8215, 7.93035], [2.821639, 2.821519, 15.862883], [6.4e-05, -0.000162, 3.9661], [0.0, 0.0, 11.895525], [0.000255, 0.000376, 19.831153], [2.821792, 2.821397, 3.965231], [2.8215, 2.8215, 11.895525], [2.821693, 2.821833, 19.831152], [2.822463, -0.000212, 1.990348], [2.821451, 9e-06, 9.912937], [2.821579, 9.8e-05, 17.845916], [0.0029, 2.82132, 2.005289], [0.000101, 2.821574, 9.912937], [-9e-06, 2.821587, 17.843613], [2.821514, 5.642967, 5.948198], [2.821549, 5.642991, 13.878112], [5.642847, 2.821617, 5.94973], [5.642899, 2.821426, 13.878112], [5.643444, 2.822103, 21.78192], [1.40566, 1.416772, 23.783959], [1.410542, 1.410984, 31.782732], [1.41101, 1.410717, 39.762844], [4.238087, 1.416641, 23.784393], [4.232042, 1.410516, 31.783776], [4.232469, 1.410693, 39.763392], [4.237832, 1.417125, 0.014296], [1.405762, 4.22734, 23.784042], [1.410958, 4.232484, 31.782732], [1.411043, 4.23216, 39.762856], [4.23814, 4.227285, 23.784485], [4.232458, 4.232016, 31.783776], [4.232467, 4.232127, 39.763397], [4.237837, 4.225284, 0.014672], [0.00057, 5.643313, 25.793188], [0.000791, 5.642948, 33.778212], [0.000738, 5.642722, 41.757362], [2.821646, 2.821775, 25.793175], [2.820709, 2.821448, 33.778212], [2.821794, 2.821187, 41.758373], [1.411119, 1.410838, 27.78926], [1.410542, 1.410984, 35.773693], [1.411746, 1.41027, 43.754521], [4.232398, 1.410825, 27.788907], [4.232042, 1.410516, 35.772649], [4.232911, 1.410278, 43.754314], [1.41114, 4.232576, 27.78925], [1.410958, 4.232484, 35.773693], [1.411778, 4.232032, 43.754473], [4.232405, 4.232541, 27.788888], [4.232458, 4.232016, 35.772649], [4.232922, 4.231962, 43.754243], [5.642979, 0.000355, 21.814548], [5.64272, 0.0001, 29.786267], [5.642209, 5.2e-05, 37.768129], [5.643828, -0.00042, 45.74707], [2.822032, 2.821604, 29.786261], [2.822291, 2.821552, 37.768129], [2.822856, 2.821276, 45.74906], [0.000384, 0.000452, 23.796075], [0.0, 0.0, 31.783254], [0.000176, -7.8e-05, 39.763058], [2.821915, 2.821994, 23.796068], [2.8215, 2.8215, 31.783254], [2.821788, 2.821418, 39.763445], [2.82409, 2.821293, 0.002755], [0.000241, 0.000185, 27.790074], [0.0, 0.0, 35.773171], [0.000854, -0.000368, 43.752625], [2.821772, 2.821682, 27.79007], [2.8215, 2.8215, 35.773171], [2.822322, 2.82115, 43.753861], [2.821773, 5.643293, 25.790648], [2.821659, 5.642783, 33.778212], [2.822027, 5.642709, 41.758473], [5.643363, 2.821765, 25.787022], [5.642841, 2.821283, 33.778212], [5.64353, 2.821211, 41.7588], [2.821914, 0.000569, 21.804051], [2.821615, 0.00011, 29.786383], [2.821341, 0.000217, 37.768129], [2.822962, -0.000353, 45.755659], [0.000129, 2.821613, 29.785747], [0.000159, 2.821717, 37.768129], [0.00137, 2.821208, 45.759193]]}}, "run_times": ["r²SCAN relaxation of a strained layer in the DFT code, 4 runs (20 atoms): 20 to 69 s each on 16 vCPUs (AMD EPYC, Intel Xeon).", "r²SCAN bands and permittivity of a strained layer in the DFT code, 2 runs (20 atoms): 50 to 128 s each on 16 vCPUs (AMD EPYC, Intel Xeon).", "r²SCAN, HSE06, dielectric-dependent hybrid and spin–orbit levels of a strained layer in the DFT code, 2 runs (20 atoms): 105 to 136 s each on 16 vCPUs (AMD EPYC).", "r²SCAN relaxation of the superlattice (120 atoms): 208 s on 16 vCPUs (Intel Xeon)."]}